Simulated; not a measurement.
{"formula": "ZnNi2TeO6", "space_group": "Pnnm", "property": "relaxed structure and formation energy", "method": {"name": "r²SCAN+U (U = 2.4 eV on Ni)", "program": "dft", "known_error": "On oxides and halides with a U in our tests, it missed measured formation enthalpies by 0.03 eV per atom and volumes by 1% on average. Its competing phases and elements may have used one too. Put on one zero, their energies agreed within 0.13 meV per atom in nine of ten, but about one magnetic run in fifty ended in another state."}, "notes": ["A learned potential took the relaxation's first steps, and DFT finished it. No distortion of lower symmetry was looked for, except any that an order of spins or orbitals brings, so the crystal may be unstable against one.", "The values with spin–orbit coupling rest on a further run, with no atom moved and the spins started along c. All the others leave it out.", "The hull is built from a list of measured and predicted phases of these elements, in the same method. Most of those were relaxed by a learned potential and then loosely by DFT, which in a few left the potential's cell as it was.", "The energies of the metals with a U, and of O₂, F₂ and Cl₂, each have a shift that is fitted to measured formation enthalpies.", "A label such as O1 counts that element's sites, in the structure's order.", "The formation energy is relative to hcp Zn, Ni's fitted energy, trigonal Te and O₂'s fitted energy.", "Our list of phases has no other structure of this formula, so none was compared.", "In our tests on oxides of divalent Mn or Ni, the gap in r²SCAN with a U was mostly too narrow, by up to 1.8 eV.", "r²SCAN+U can choose the wrong magnetic order, or give one to a crystal that really has none."], "structure": {"cell": {"a": 5.034, "b": 5.146, "c": 8.424}, "sites": [["Zn", "2a", 0, 0, 0], ["Ni", "4f", 0, 0.5, 0.3], ["Te", "2b", 0, 0, 0.5], ["O", "4g", 0.3094, 0.1757, 0], ["O", "8h", 0.2222, 0.1661, 0.3421]], "relaxed_in": "r²SCAN+U (U = 2.4 eV on Ni)", "before_relaxation": {"source": "a calculated one from the Alexandria database", "space_group": "Pnnm", "cell": {"a": 5.101, "b": 5.199, "c": 8.527}, "sites": [["Zn", "2a", 0, 0, 0], ["Ni", "4f", 0, 0.5, 0.2997], ["Te", "2b", 0, 0, 0.5], ["O", "4g", 0.3111, 0.1741, 0], ["O", "8h", 0.2222, 0.1665, 0.3422]]}}, "values": {"formation_energy_eV_per_atom": -1.304, "energy_above_hull_meV_per_atom": 58, "band_gap_eV": 2.14, "gap_is_direct": false, "least_direct_gap_eV": 2.16, "density_g_per_cm3": 6.18, "volume_Å3_per_atom": 10.91, "magnetic_order": "antiferromagnetic", "kind_of_order_is_decided_in_this_method": true, "net_moment_μB_per_formula_unit": 0.0, "formation_energy_with_spin_orbit_eV_per_atom": -1.297, "band_gap_with_spin_orbit_eV": 2.14, "dimensions_of_bonding": 3, "is_polar": false, "nearest_neighbours_Å": {"Zn–O": 1.8, "Te–O": 1.92, "Ni–O": 2.03}, "neighbours": {"Zn": "6 O (2 at 1.80 and 4 at 2.58 Å, the nearest two 180° apart)", "Ni": "6 O (2 at 2.03, 2 at 2.08 and 2 at 2.14 Å) [NiO₆ octahedron, angles 76 to 108°]", "Te": "6 O (2 at 1.92 and 4 at 1.94 Å) [TeO₆ octahedron, angles 85 to 95°]", "O1": "1 Zn at 1.80 Å, 1 Te at 1.92 Å and 2 Ni at 2.14 Å", "O2": "1 Te at 1.94 Å, 2 Ni at 2.03 and 2.08 Å and 1 Zn at 2.58 Å"}, "shortest_distances_of_other_pairs_Å": {"Zn–Ni": 3.03, "Ni–Ni": 3.37}, "lowest_mixture_of_other_formulas": [{"formula": "Ni3TeO6", "space_group": "R3", "share_of_atoms": 0.667, "formation_energy_eV_per_atom": -1.263, "structure_is_from": "the Materials Project"}, {"formula": "Zn3TeO6", "space_group": "C2/c", "share_of_atoms": 0.333, "formation_energy_eV_per_atom": -1.561, "structure_is_by_analogy": true}], "energy_above_that_mixture_meV_per_atom": 58}, "notes_on_the_results": {"notes": ["Through its 6 O, Zn shares edges with 4 Ni and 2 Te, and corners with 4 Ni and 2 Te. Through its 6 O, Ni shares edges with 2 Zn, 1 Ni and 2 Te, and corners with 2 Zn, 4 Ni (Ni–O–Ni 128°) and 2 Te. Through its 6 O, Te shares edges with 2 Zn and 4 Ni, and corners with 2 Zn and 4 Ni.", "Occupations of the d shells' natural orbitals, out of 1 for each spin, with U = 2.4 eV on Ni: Ni, majority 1.00 × 3, 0.99 × 2 and minority 1.00 × 2, 0.99, 0.14, 0.13.", "The band gap is indirect, from a point near k = (0.27, 0, 0) to Γ. The least direct gap lies at Γ. Here k is in the reciprocal axes of the conventional cell."]}, "run_times": {"relaxation_and_ground_state": ["The learned potential PET-OMat, first guess at the structure, which DFT may not use (20 atoms): 15 s on 4 vCPUs (AMD EPYC).", "r²SCAN+U single point, 9 runs (20 atoms): from 11 s (48 k-points, light settings) to 35 s (48 k-points, spin-polarised, light settings) on 4 vCPUs (AMD EPYC), summing to 3.3 min.", "r²SCAN+U single point, 12 runs (spin-polarised): from 11 s (40 atoms, 24 k-points, light settings) to 43 s (20 atoms, 180 k-points) on 16 vCPUs (AMD EPYC), summing to 3.2 min.", "r²SCAN+U relaxation, 2 runs (20 atoms, 48 k-points, spin-polarised): 15 s (6 steps) and 20 s (5 steps) on 16 vCPUs (AMD EPYC).", "r²SCAN+U single point with band energies, 3 runs (20 atoms, 180 k-points, spin-polarised): from 34 s (bands at 24 k-points) to 44 s (bands at 81 k-points) on 16 vCPUs (AMD EPYC), summing to 1.9 min.", "r²SCAN+U single point with band energies (20 atoms, 36 k-points, bands at 13 k-points, spin-polarised): 46 s on 4 vCPUs (AMD EPYC).", "r²SCAN+U+SOC single point with band energies (20 atoms, 36 k-points, bands at 13 k-points): 90 s on 16 vCPUs (AMD EPYC).", "Together these used 2.2 vCPU-hours."]}}